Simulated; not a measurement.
{"material": "amorphous As₂₀Te₅₃S₂₇", "nominal_atomic_percent": {"As": 20.0, "S": 27.0, "Te": 53.0}, "how_its_cells_were_made": "A learned potential (a NEP) cooled 6 melts of about 100 atoms (starting temperature 1200 K) at 0.7 K/ps, under 0.3 GPa, and another, PET-MAD, annealed them. VASP, in r²SCAN+rVV10 without spin, then relaxed each glass's atoms and volume at 0 K. The melts were cooled under a load, which was chosen to bring six trial glasses near their measured densities. So fast a quench leaves more disorder than a real glass has, and the composition may really crystallise or unmix.", "cell": "Number 3 of 6. One cell's values scatter about the glass's.", "atoms_in_the_cell": {"As": 20, "S": 27, "Te": 53}, "structure": {"method": "A learned potential's quench, last relaxed in r²SCAN+rVV10 by our DFT code.", "cubic_cell_side_angstrom": 14.657, "positions_angstrom": {"As": [[5.52, 13.85, 6.99], [5.07, 0.24, 14.61], [5.37, 4.22, 2.99], [0.49, 13.9, 5.44], [4.2, 11.8, 4.32], [5.51, 8.18, 1.05], [5.94, 1.5, 4.56], [8.69, 6.37, 8.42], [12.08, 8.97, 8.82], [12.67, 1.52, 1.4], [1.99, 10.35, 6.26], [0.4, 13.61, 1.97], [8.06, 0.52, 1.01], [11.72, 4.47, 7.41], [8.52, 7.33, 14.11], [2.99, 12.11, 0.55], [13.7, 11.8, 7.53], [11.78, 8.64, 4.68], [14.31, 8.83, 2.07], [10.77, 8.43, 1.65]], "S": [[4.75, 12.74, 13.92], [4.04, 2.57, 3.87], [1.31, 12.07, 7.65], [2.69, 14.04, 1.79], [11.48, 10.15, 2.95], [6.09, 14.45, 1.94], [12.78, 7.57, 0.93], [13.63, 9.57, 7.23], [1.41, 12.63, 13.65], [2.01, 11.34, 4.12], [10.81, 5.91, 9.01], [5.77, 1.45, 6.86], [5.95, 3.28, 1.0], [13.65, 7.98, 10.13], [13.98, 8.17, 4.22], [7.14, 0.46, 13.59], [13.4, 12.38, 5.37], [6.61, 10.13, 1.25], [7.38, 6.83, 1.29], [14.18, 0.25, 0.31], [9.08, 6.06, 6.26], [10.54, 7.11, 3.49], [4.2, 10.81, 6.43], [14.51, 0.43, 3.59], [4.12, 13.94, 5.18], [7.07, 3.52, 4.34], [12.89, 5.91, 6.18]], "Te": [[11.51, 13.5, 12.77], [8.02, 10.0, 13.88], [2.64, 6.56, 4.06], [7.38, 12.35, 11.14], [12.71, 7.98, 12.37], [4.84, 7.81, 7.43], [4.81, 1.14, 10.84], [1.55, 6.97, 1.55], [9.21, 3.04, 11.19], [10.87, 5.2, 12.02], [2.92, 4.66, 9.62], [0.85, 5.53, 7.9], [1.06, 3.87, 4.29], [9.31, 12.8, 1.04], [10.47, 4.47, 0.07], [1.7, 3.03, 1.37], [2.93, 7.04, 12.12], [14.48, 1.91, 11.93], [2.58, 8.73, 8.93], [0.43, 6.3, 13.03], [3.39, 10.82, 10.57], [4.83, 4.98, 7.61], [2.21, 1.71, 7.16], [9.72, 12.84, 7.57], [0.04, 10.63, 13.38], [10.63, 0.97, 7.42], [10.9, 1.69, 14.07], [11.26, 1.43, 10.08], [7.47, 3.97, 9.09], [6.38, 10.47, 9.42], [6.83, 7.23, 12.07], [2.24, 2.63, 13.12], [6.09, 4.57, 11.98], [7.09, 7.03, 5.12], [10.07, 9.28, 11.3], [2.97, 14.57, 9.18], [14.19, 1.06, 7.15], [7.73, 9.84, 5.26], [13.8, 3.96, 0.73], [13.65, 3.82, 9.16], [7.17, 0.08, 9.78], [3.58, 9.52, 13.09], [7.84, 13.15, 5.54], [4.48, 4.72, 14.3], [13.28, 4.92, 3.58], [12.39, 11.54, 14.59], [11.27, 13.73, 2.75], [10.71, 3.48, 3.49], [4.75, 8.5, 3.55], [9.89, 0.94, 4.27], [8.74, 9.8, 7.81], [11.64, 11.27, 10.11], [13.88, 13.92, 11.3]]}}, "density": {"method": "The volume that VASP's r²SCAN+rVV10 gave after the learned potential's quench.", "known_error": "It was about 4% under the measured density in 32 chalcogenide glasses and films.", "g_per_cm3": 4.81}, "thermal_conductivity": {"method": "Calculated by the harmonic theory of Allen and Feldman, in r²SCAN+rVV10 without spin, by our plane-wave PAW DFT code. That relaxed the cell's atoms again at its volume, to 0.003 eV/Å, and found its force constants by perturbation theory, at 300 eV and Γ. They were interpolated to 4×4×4 wavevectors. The long-ranged forces of the Born charges are left out in this cell, where the filled and empty levels at that k-point, which may be a defect's, lie within 0.5 eV, and the levels there are smeared by 0.05 eV. A mode's diffusivity sums its couplings to the others by the heat flux, and we gave that sum's delta function a Gaussian's standard deviation of 0.34 meV, which is four spacings of the lower half of the modes. The modes have Bose–Einstein statistics, and the structure is frozen at every temperature. Anharmonicity, the long free paths of sound waves, any electrons' heat and a film's interfaces are left out.", "known_error": "It usually reads low, and it failed its check on changes. For about 35 chalcogenide glasses and films at room temperature, it gave a median of about 0.75 of the measured value, and 0.6 to 1.15 for eight in ten. Most bulk selenides read about 0.7, as did Ge₂Sb₂Te₅, the best-measured film, while one laboratory's films and two Te-rich glasses mostly read high. It followed the changes among bulk Ge–Ga–Se glasses, but among like tellurides it did worse than assuming none. Other temperatures are unchecked, and many such glasses soften or crystallise below 600 K.", "at_300_k_w_per_m_k": 0.134, "along_x_y_and_z_at_300_k_w_per_m_k": [0.136, 0.138, 0.129], "by_temperature_w_per_m_k": {"100 K": 0.125, "150 K": 0.13, "200 K": 0.133, "250 K": 0.134, "300 K": 0.134, "400 K": 0.135, "500 K": 0.135, "600 K": 0.136}}, "run_times": ["r²SCAN+rVV10 relaxation, perturbation theory and Allen–Feldman sums in our DFT code (100 atoms): 1,060 s on 16 vCPUs (AMD EPYC)."]}